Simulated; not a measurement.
{"what": "Modifying a surface, as before an etch: added HF, on fluorinated rutile GeO₂(110), with 5.6 terminal F and 5.6 bridging F per nm²", "coverage": "2 HF molecules in the cell, which is 1.9 per nm², or 1/3 for each (1×1) cell of the unreconstructed face", "series": "The coverage changes, through 1, 2, 4, 6 and 8 in the cell.", "method": "Plane-wave PAW DFT in our DFT code, with a smooth cutoff centred on 570 eV, a Γ-centred 2×2 mesh, a dipole correction, and Gaussian smearing of 0.02 eV, extrapolated to zero. Slabs and gases were relaxed in r²SCAN+rVV10. RPBE, rev-vdW-DF2 and HSE06 are single points on the r²SCAN+rVV10 structures and lattice, and of those only rev-vdW-DF2 has dispersion. The cell keeps the untreated lattice, so a modified layer can be strained. Energies have no zero-point, thermal or spin–orbit terms, and none is a barrier. Each slab's energy had a search for lower electronic states, spin-polarised ones included (a lighter one in HSE06). Each gas is the lowest of a few shapes, in each functional's own lowest spin, which needn't be the measured ground state.", "starting_surface": "F₂₄Ge₄₈O₈₄, over 107.1 Å². The slab was cut from the bulk crystal, with 4 trilayers, of which the lowest 2 are held. Some of the top layer's O were each exchanged for two F, at places that were sought with the learned potential PET-MAD and ranked in r²SCAN+rVV10. Its back has the same ending, which is held too. Binding on this face changes with the number of layers. On the bare slab, split water is bound about 0.1 eV (7%) more weakly than with five or six.", "search": "Basin hopping with short anneals, on the learned potentials PET-MAD-XS and PET-MAD-S (1.6), which have no spin, tried 4,482 structures, with the added atoms on the surface, in its bonds and beneath it. From the lowest, 200 more were tried on another learned potential. The lowest structures at a neighbouring coverage (after a further search) were also tried here, first on a learned potential. The structure shown was missed by this coverage's own search, and found by a further search from a neighbouring coverage's lowest. The surface's own atoms could move, but none was added or lost. A structure didn't count if a molecule had come off (but for a hydride that hydrogen bonds hold), if two like added atoms had bonded, if one lay among the held atoms, or if it stood over 6 Å above the starting top. DFT calculated 24 of them and relaxed 22, with PET-MAD-S choosing the optimiser's steps. The lowest in this cell needn't be the real surface's form, nor one that it can reach.", "known_errors": "This surface's values haven't been checked against measurements. On elemental metals, r²SCAN+rVV10 overbound 14 measured adatoms by a mean 12% of their bonds (0.41 eV), and RPBE erred by 5%. Against nine measured enthalpies of reactions among main-group gases, the bare electronic energies were off by a mean 2% (0.16 eV) in r²SCAN+rVV10, 8% in RPBE, 5% in rev-vdW-DF2 and 2% in HSE06. Against four of tungsten's fluorides, which also lack spin–orbit coupling, r²SCAN+rVV10 overbound by a mean 7% (0.9 eV). Removal energies haven't been checked against measurements, and aren't etch rates. They can jump by several eV between coverages, with how well the hole heals. Of about 1,600 whose remaining atoms another calculation also reached, a fifth were over 10% lower with the rest in its lowest known form. RPBE's removal energies can be far below the others'. In one test each on Si, TiN and HfO₂, relaxing the slabs in RPBE at its own volume raised them by 1, 5 and 19% (up to 0.65 eV), which closed under a fifth of that difference. A second search, twice as hard and from another seed, ended over 0.05 eV a cell above or below the first in 3 of 78 plain overlayers, and in 33 of 76 rebuilt layers. Those 33 differed by a median 3% of the mean reaction energy (0.04 eV), and four by over 10%. On the same structures and one k-point, VASP differed from our DFT code by a mean 0.7% in both 173 reaction energies (0.01 eV) and 100 removal energies (0.03 eV). Lower structures can still have been missed. A rebuilt layer's shift of levels depends on the structure that its search ended in, which all the methods share. In 76 such layers a second search moved it by a mean 22% (0.24 eV) in r²SCAN+rVV10, and by up to 2 eV, with a change of sign. It moved 78 plain overlayers' shifts by a mean 4%, and seven of those by 0.05 to 0.5 eV.", "lowest_structure_in_r²SCAN+rVV10": "Back bonds broken in the cell: 7 (2 of them to the starting surface's bridging OH, NHₓ or F). Added atoms that lie beneath a neighbour, other than H on N, O or a halogen: 0. Atoms other than H, N, O, S and halogens that lie over 1.2 Å from the starting places that they best match: 1 Ge (up to 4.0 Å; 1 lifted by over 1.5 Å, and at most 3.1). Still whole: 0 of the 2 HF. New bonds among the surface's own atoms: 1 Ge–O.", "reaction_energies_eV (negative is downhill)": [{"reaction": "HF(g) → HF(surface, split or whole)", "mean_from_the_starting_surface": {"r²SCAN+rVV10": -0.51, "RPBE": -0.51, "rev-vdW-DF2": -0.5, "HSE06": -0.48}, "methods_on_its_sign": "they agree", "mean_from_1_to_2_in_the_cell": {"r²SCAN+rVV10": -0.67, "RPBE": -1.01, "rev-vdW-DF2": -0.75, "HSE06": -0.78}}], "taking_off_an_atom": {"about": "The energy to take one atom of the surface into the gas, alone or with ligands from within 5 Å. PET-MAD-S ranked up to 12 unlike atoms that have enough within that reach, mostly with only their own and the nearest others, and DFT relaxed what the easiest of those left behind. That had no further search, so each value is an upper bound on its reaction's energy in this cell. A lone atom was taken from a modified site. Bonds and moves are net changes, since a like atom can drop into the hole. Only these products were tried.", "from_this_surface": [{"leaves_as": "GeF₄(g)", "its_unpaired_electrons_in_r²SCAN+rVV10": 0, "energy_eV": {"r²SCAN+rVV10": 2.2, "RPBE": 0.61, "rev-vdW-DF2": 1.72, "HSE06": 1.46}, "methods_on_the_sign": "they agree", "bonds_cut": {"Ge–F": 1, "Ge–O": 1}, "its_ligands": "It had 3 of its 4 ligands, and took 1 from other atoms.", "atoms_tried": 1, "largest_move_of_the_rest_Å": 0.36}, {"leaves_as": "H₂O(g)", "its_unpaired_electrons_in_r²SCAN+rVV10": 0, "energy_eV": {"r²SCAN+rVV10": 1.52, "RPBE": 1.42, "rev-vdW-DF2": 1.51, "HSE06": 1.59}, "methods_on_the_sign": "they agree", "bonds_cut": {"Ge–O": 2, "O–H": 1}, "net_bonds_gained_by_the_rest": {"Ge–O": 1, "Ge–F": 4}, "its_ligands": "It had 1 of its 2 ligands, and took 1 from other atoms.", "atoms_tried": 1, "largest_move_of_the_rest_Å": 2.82, "with_the_rest_in_its_lowest_known_form": {"about": "Another calculation reached a lower structure of the remaining atoms, as the surface with O replaced by 2 F (1 in the cell). Getting there from this one may take several hops, which weren't calculated.", "energy_eV": {"r²SCAN+rVV10": 1.06, "RPBE": 1.0, "rev-vdW-DF2": 1.1, "HSE06": 1.13}}}]}, "the_modified_layer": {"about": "All in r²SCAN+rVV10, as means over each group. For the surface's own atoms, two numbers are the values before and after the modification. Bonds are judged by distance. A back bond joins two of the starting surface's atoms, other than H and terminal groups, and counts as broken once it's 25% longer or another atom has gone into it. ICOHP (more negative for a stronger covalent bond, and not a bond energy) and the bond order ICOBI come from our DFT code's own, still provisional projection, and compare only between bonds of the same elements. Bader's charges are left out where their basins are in doubt. Löwdin's depend on the projection, and show only trends. The starting surface already has atoms like the added ones, so which count as added, here and in the structure, goes only by matching their places, and differs from the net change. That also counts any contact that has only slipped across our limit for a bond, with hardly a move.", "added_atoms": [{"atoms": "1 F, bonded to 2 Ge", "height_over_those_Å": -0.1, "Bader_charge_e": -0.73, "Löwdin_charge_e": -0.42, "F–Ge": {"length_Å": 1.916, "ICOHP_eV": -4.44, "ICOBI": 0.36}}, {"atoms": "1 F, bonded to 1 Ge", "height_over_those_Å": 0.25, "Bader_charge_e": -0.64, "Löwdin_charge_e": -0.4, "F–Ge": {"length_Å": 1.669, "ICOHP_eV": -8.45, "ICOBI": 0.78}}, {"atoms": "2 H, bonded to 1 O", "height_over_those_Å": 0.33, "Bader_charge_e": 0.68, "Löwdin_charge_e": 0.43, "H–O": {"length_Å": 0.992, "ICOHP_eV": -8.89, "ICOBI": 0.7}}], "net_change_in_the_count_of_F_atoms, by_their_bonds_to_atoms_other_than_H": {"F with 1": 3, "F with 2": -1}, "lowest_and_highest_added_atom_over_the_starting_top_Å": [-2.72, 1.38], "mean_distance_to_the_nearest_like_added_atom_Å": {"H": 5.28, "F": 4.28}, "the_surface's_atoms": [{"atoms": "2 Ge, bonded to 1 F of the added atoms", "rise_Å": -0.02, "Bader_charge_e": [2.64, 2.66], "change_of_Löwdin_charge_e": 0.04, "back_bonds_an_atom": {"before": 5.0, "kept": 4.0, "broken": 1.0}, "kept_back_bonds": {"to": "O", "length_Å": [1.922, 1.898], "ICOHP_eV": [-5.27, -5.55], "ICOBI": [0.485, 0.51]}}, {"atoms": "1 lifted Ge, bonded to 1 F of the added atoms", "rise_Å": 3.05, "Bader_charge_e": [2.65, 2.69], "change_of_Löwdin_charge_e": 0.27, "back_bonds_an_atom": {"before": 6.0, "kept": 1.0, "broken": 5.0}, "kept_back_bonds": {"to": "O", "length_Å": [1.863, 1.772], "ICOHP_eV": [-6.38, -7.25], "ICOBI": [0.59, 0.705]}}, {"atoms": "1 O, bonded to 1 H of the added atoms", "rise_Å": 0.0, "Bader_charge_e": [-1.31, -1.29], "change_of_Löwdin_charge_e": 0.06, "back_bonds_an_atom": {"before": 3.0, "kept": 2.0, "broken": 1.0}, "kept_back_bonds": {"to": "Ge", "length_Å": [1.882, 1.889], "ICOHP_eV": [-5.73, -5.64], "ICOBI": [0.51, 0.508]}}, {"atoms": "1 lifted O, bonded to 1 H of the added atoms", "rise_Å": 2.0, "Bader_charge_e": [-1.29, -1.27], "change_of_Löwdin_charge_e": 0.06, "back_bonds_an_atom": {"before": 3.0, "kept": 1.0, "broken": 2.0, "new": {"Ge": 1.0}}, "kept_back_bonds": {"to": "Ge", "length_Å": [1.863, 1.772], "ICOHP_eV": [-6.38, -7.25], "ICOBI": [0.59, 0.705]}}], "broken_back_bonds_in_the_cell": 7}, "levels_eV": {"about": "The edges are the highest filled and lowest empty levels on the mesh, from the vacuum over the top face. The whole slab's are often states of its untreated back, so the upper half's take only levels with a third or more of their weight above about the starting slab's middle, and can jump by 1 eV or more as a level crosses that share. They are a thin slab's, which may be surface states, and aren't the bulk's ionisation energy or electron affinity.", "edges": {"r²SCAN+rVV10": {"before": {"whole_slab": [-9.72, -6.94], "upper_half": [-9.72, -6.94]}, "after": {"whole_slab": [-8.79, -5.99], "upper_half": [-8.79, -5.99]}}, "HSE06": {"before": {"whole_slab": [-10.74, -6.68], "upper_half": [-10.74, -6.68]}, "after": {"whole_slab": [-9.78, -5.72], "upper_half": [-9.78, -5.72]}}}, "rise_of_the_vacuum_level_over_the_held_atoms'_potential": {"r²SCAN+rVV10": -0.92, "RPBE": -0.89, "rev-vdW-DF2": -0.9, "HSE06": -0.93}}, "other_structures": {"others_that_r²SCAN+rVV10_relaxed_to_within_0.01_to_0.2_eV_a_cell": 2, "some_with_other_sites_or_bonds (which needn't be the next lowest)": [{"r²SCAN+rVV10_energy_above_this_one_eV_a_cell": 0.23, "added_atoms": "2 F bonded to 1 H; 2 H bonded to 1 F. Broken bonds of the surface's own: 0."}, {"r²SCAN+rVV10_energy_above_this_one_eV_a_cell": 0.29, "added_atoms": "2 F bonded to 1 Ge; 2 H bonded to 1 O. Broken bonds of the surface's own: 5. New ones: 2."}]}, "structure": {"about": "Relaxed in r²SCAN+rVV10, in Cartesian Å, and without its 84 deepest atoms.", "cell": [[10.619, 0.0, 0.0], [3.333, 10.083, 0.0], [0.0, 0.0, 32.0]], "added": ["F 4.05 1.85 16.37", "H 7.30 1.49 15.45", "F 2.33 4.10 13.16", "H 3.13 2.16 12.28"], "others": ["F 5.68 0.07 17.62", "Ge 5.11 0.59 16.12", "F 7.66 9.28 15.44", "O 6.58 0.87 15.17", "F 5.16 7.59 15.02", "F 8.66 2.44 15.01", "F 11.12 4.23 14.98", "F 2.78 5.87 14.96", "F 2.05 1.52 14.55", "F 4.97 3.58 14.52", "F 7.05 5.13 14.36", "F 13.87 10.06 14.36", "F 9.33 6.69 14.34", "F 11.65 8.39 14.33", "O 4.64 0.86 13.41", "Ge 5.16 7.58 13.30", "Ge 11.05 4.23 13.26", "Ge 2.83 5.95 13.25", "O 7.08 7.46 13.24", "O 9.40 9.02 13.24", "Ge 8.77 2.51 13.23", "O 5.64 9.41 13.22", "O 9.19 4.35 13.18", "O 10.64 2.38 13.18", "O 8.33 0.65 13.18", "Ge 1.23 0.92 13.17", "O 3.27 7.77 13.16", "Ge 6.44 0.84 13.15", "O 11.54 6.06 13.14", "O 4.68 5.76 13.14", "O 6.90 2.64 13.13", "Ge 8.09 5.86 13.09", "Ge 7.49 9.25 13.08", "Ge 10.47 7.54 13.06", "Ge 12.81 9.27 13.06", "Ge 5.64 4.12 13.03", "O 0.05 0.05 11.96", "O 6.92 5.04 11.95", "O 9.27 6.71 11.93", "O 11.63 8.41 11.92", "O 2.34 1.69 11.91", "O 4.60 3.32 11.87", "O 11.12 4.20 11.32", "O 2.82 5.88 11.32", "O 5.17 7.58 11.31", "O 8.80 2.51 11.30", "O 6.45 0.82 11.27", "O 7.49 9.24 11.25", "Ge 4.00 6.72 10.12", "Ge 9.96 3.36 10.11", "Ge 1.67 5.03 10.11", "Ge 7.64 1.70 10.09", "Ge 6.30 8.39 10.08", "O 2.88 8.27 10.07", "Ge 4.65 3.36 10.07", "O 8.75 0.14 10.06", "O 11.17 6.59 10.06", "O 8.84 4.90 10.06", "O 7.43 6.86 10.04", "O 11.08 1.82 10.04", "Ge 5.31 0.01 10.04", "O 9.75 8.54 10.04", "O 5.21 9.95 10.03", "O 6.54 3.22 10.02", "O 5.11 5.20 10.01", "Ge 0.01 0.01 10.01", "Ge 6.97 5.04 10.01", "O 2.76 3.50 10.01", "O 4.19 1.53 10.00", "Ge 9.30 6.72 9.99", "Ge 11.63 8.40 9.99", "Ge 2.33 1.69 9.99"]}, "run_times": ["r²SCAN+rVV10 relaxation of the starting surface in our DFT code, with other functionals' single points (156 atoms): 746 s on 16 vCPUs (AMD EPYC).", "r²SCAN+rVV10 relaxations of a gas in our DFT code, with other functionals' single points, 3 runs (2 to 5 atoms): 71 to 1,851 s each on 8 vCPUs (AMD EPYC).", "relaxations with the treatment undone, on the learned potential PET-MAD-S (1.6): 51 s on 16 vCPUs (AMD EPYC 9755).", "HSE06 single points in our DFT code, from r²SCAN+rVV10's states, 2 runs (156 to 160 atoms): 59 to 116 s each on one H100.", "basin hopping on the learned potentials PET-MAD-XS and PET-MAD-S (1.6), 5 runs (160 atoms): 1,895 to 6,488 s each on 16 vCPUs (AMD EPYC, Intel Xeon).", "random changes to structures, with no calculation: 15 s on 4 vCPUs (Intel Xeon).", "relaxations with a learned potential, and not DFT, 4 runs (160 atoms): 2 to 33 s each on one shared H100.", "r²SCAN+rVV10 relaxations of a coverage's candidates in our DFT code, with other functionals' single points, 2 runs (160 atoms): 1,832 to 4,723 s each on 16 vCPUs (AMD EPYC, AMD EPYC 9755).", "r²SCAN+rVV10 relaxations of the surfaces that products leave behind, in our DFT code, with other functionals' single points (155 atoms): 2,414 s on 16 vCPUs (AMD EPYC 9755)."]}